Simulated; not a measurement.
{"formula": "KY2CuS4", "space_group": "Cmcm", "property": "Seebeck coefficient against doping and temperature", "of": {"carriers": "electrons"}, "method": {"name": "Boltzmann equation at a constant relaxation time, on r²SCAN's bands with spin–orbit coupling", "program": "The DFT code and BoltzTraP2 26.3.1", "known_error": "In our only tests with gaps over 1 eV in r²SCAN, on three oxides and TiCoSb, whose gaps reach 2.2 eV, it fell short of all 14 measured coefficients, typically by a third. Our checks add no k-points between the lines that a note describes, so a value can occasionally be off by several times what they show, above all where many bands cross near an edge, as in a supercell."}, "notes": ["Each mass is that of one parabolic band with as many electrons and the same conductivity or Seebeck coefficient. Those are of the electrons alone, and count the undoped crystal's own among them.", "While one sign of carrier conducts, the coefficient depends on how the relaxation time changes with energy, and not on its length. The second set of values has scattering in proportion to the density of states, which in doped crystals missed measurements by more, nearly always falling short, and sometimes had the wrong sign.", "The highest power factor is sought among the dopings of 10¹⁷ to 10²¹ per cm³ that give the coefficient the carriers' own sign, and leave the Fermi level within 0.5 eV of the gap.", "Doping only moves the Fermi level in the static crystal's bands, which is crude at 10²¹ per cm³. Phonon drag and polarons are left out, and whether the crystal can be so doped or so heated isn't calculated.", "The remaining notes are on the crystal's structure and ground state.", "r²SCAN puts Cu's and Ag's filled d levels too high, so such a compound's gap is typically 0.6 to 1.1 eV too narrow, and can close."], "caution": "Some of these results are doubtful; see the notes after them.", "structure": {"cell": {"a": 3.951, "b": 13.459, "c": 13.687}, "sites": [["K", "4c", 0, 0.1089, 0.25], ["Y", "8f", 0, 0.3655, 0.0627], ["Cu", "4c", 0, 0.8371, 0.25], ["S", "4a", 0, 0, 0], ["S", "4c", 0, 0.4304, 0.25], ["S", "8f", 0, 0.2631, 0.6117]], "relaxed_in": "r²SCAN", "starting_structure": "a measured one from the Crystallography Open Database"}, "values": {"net_doping_per_cm3": [1e+18, 1e+19, 1e+20, 1e+21], "seebeck_coefficient_microvolt_per_K": {"300 K": [-490, -295, -123, -25], "600 K": [-582, -385, -196, -50], "900 K": [-623, -434, -240, -71]}, "seebeck_coefficient_with_scattering_by_density_of_states_microvolt_per_K": {"300 K": [-443, -249, -83, -14], "600 K": [-533, -336, -153, -33], "900 K": [-583, -390, -200, -54]}, "seebeck_coefficient_by_axis_microvolt_per_K": {"a": {"300 K": [-491, -296, -125, -29], "600 K": [-587, -389, -202, -57], "900 K": [-629, -441, -248, -80]}, "b": {"300 K": [-494, -298, -125, -15], "600 K": [-582, -384, -194, -27], "900 K": [-621, -425, -229, -38]}, "c": {"300 K": [-478, -282, -99, null], "600 K": [-543, -345, -149, null], "900 K": [-554, -379, -182, null]}}, "conductivity_over_relaxation_time_1e18_per_ohm_m_s": {"300 K": [0.041, 0.41, 4.1, 35], "600 K": [0.04, 0.4, 3.9, 34], "900 K": [0.039, 0.38, 3.8, 33]}, "conductivity_over_relaxation_time_by_axis_1e18_per_ohm_m_s": {"a": {"300 K": [0.085, 0.85, 8.4, 80], "600 K": [0.084, 0.84, 8.3, 79], "900 K": [0.084, 0.82, 8.2, 78]}, "b": {"300 K": [0.028, 0.28, 2.9, 22], "600 K": [0.028, 0.28, 2.8, 20], "900 K": [0.027, 0.26, 2.6, 18]}, "c": {"300 K": [0.01, 0.1, 0.9, null], "600 K": [0.008, 0.079, 0.69, null], "900 K": [0.0063, 0.06, 0.54, null]}}, "undoped_seebeck_coefficient_microvolt_per_K": {"600 K": -397, "900 K": -358}, "undoped_seebeck_coefficient_with_scattering_by_density_of_states_microvolt_per_K": {"600 K": -717, "900 K": -582}, "undoped_seebeck_coefficient_by_axis_microvolt_per_K": {"a": {"600 K": -341, "900 K": -316}, "b": {"600 K": -1017, "900 K": -749}, "c": {"600 K": null, "900 K": null}}, "undoped_conductivity_over_relaxation_time_1e18_per_ohm_m_s": {"600 K": 7e-05, "900 K": 0.006}, "undoped_conductivity_over_relaxation_time_by_axis_1e18_per_ohm_m_s": {"a": {"600 K": 0.00015, "900 K": 0.013}, "b": {"600 K": 3.6e-05, "900 K": 0.0032}, "c": {"600 K": 2.2e-05, "900 K": 0.0015}}, "undoped_carriers_of_each_sign_per_cm3": {"600 K": 1200000000000000.0, "900 K": 1.2e+17}, "fermi_level_above_the_conduction_band_bottom_eV": {"300 K": [-0.08, -0.02, 0.07, 0.35], "600 K": [-0.22, -0.1, 0.04, 0.34], "900 K": [-0.38, -0.2, 0.0, 0.33]}, "conductivity_mass_in_electron_masses": {"300 K": [0.68, 0.69, 0.7, 0.82], "600 K": [0.71, 0.71, 0.72, 0.83], "900 K": [0.74, 0.74, 0.75, 0.86]}, "seebeck_mass_in_electron_masses": {"300 K": [0.98, 0.98, 1.0, 0.84], "600 K": [1.0, 1.0, 1.0, 0.84], "900 K": [0.98, 0.98, 0.97, 0.82]}, "highest_power_factor_over_relaxation_time_1e10_W_per_m_K2_s": {"300 K": 6.1, "600 K": 16, "900 K": 26}, "doping_at_that_power_factor_per_cm3": {"300 K": 1e+20, "600 K": 2e+20, "900 K": 3e+20}, "seebeck_coefficient_at_that_power_factor_microvolt_per_K": {"300 K": -121, "600 K": -143, "900 K": -159}, "gap_of_these_bands_eV": 1.18}, "ground_state": {"method": "r²SCAN", "program": "dft", "energy_above_hull_meV_per_atom": 0, "magnetic_order": "none"}, "notes_on_the_results": {"notes": ["The bands have a gap of 1.18 eV, against a gap of 1.19 eV without spin–orbit coupling.", "The sums count the calculated bands' states within 1.2 eV of the band edges, with BoltzTraP2's limit on the Fermi function's argument (fd._FD_XMAX) set to 60. For the second set, our script finds the mean squared velocity at each energy in bins of 0.005 meV, on up to eight randomly shifted k-meshes.", "BoltzTraP2 interpolated the bands from 228 k-points that symmetry leaves distinct, and misses further points near the edges by about 1 meV. The crystal's lattice planes lie up to 13.7 Å apart, so each k-point near a band edge was put on a line of 12 across the zone, at right angles to those planes. As a check, the sums were repeated with lines of half as many, and with a Fourier series that is smoother from one line to the next, each time with other random shifts. That changes the given tables of Seebeck coefficients and conductivities by 4% or less, with a coefficient's size taken as at least 86 μV/K and at most 500. Any that it changes by over 5%, or doesn't give, is null, as is an axis's coefficient wherever its conductivity is. So is any mass or power factor that rests on one, or itself changes by over 10%, or whose best doping isn't settled.", "The undoped values hang on the gap, and the coefficient above all on the assumption that electrons and holes have the same relaxation time. At 600 K they hold only for a perfect crystal, since a real one's defects can outnumber so few carriers. At 300 K so few carriers cross the gap that they aren't given.", "The values without an axis are for grains of all orientations side by side. It can conduct under 5% as well along c as it does at best, so the coefficient there is of little use, and a few carriers of the other sign can set it."]}, "run_times": {"this_property": ["r²SCAN+SOC single point with band energies, 3 runs (16 atoms, 24 k-points): from 21 s (bands at 40 k-points) to 34 s (bands at 80 k-points) on 16 vCPUs (AMD EPYC), summing to 78 s.", "r²SCAN+SOC single point with band energies (16 atoms, 24 k-points, bands at 112 k-points): 90 s on 16 vCPUs (Intel Xeon).", "BoltzTraP2, band interpolation and Boltzmann transport, 3 runs (16 atoms, 10 bands): from 7 s (228 irreducible k-points) to 9 s (153 irreducible k-points) on 4 vCPUs (AMD EPYC), summing to 25 s.", "Together these used 46 vCPU-minutes."]}}